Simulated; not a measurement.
{"formula": "Ba3MnU2S9", "space_group": "P-3m1", "property": "orbital make-up of the electronic states", "method": {"name": "r²SCAN+rVV10, with Löwdin's projections of the states", "program": "our DFT code", "known_error": "In our tests on 61 crystals, our DFT code and VASP agreed within 0.05 eV on a centre and 1 point on a share nine times in ten, but another choice of orbitals often changes a share by 10 to 60% of itself, and typically moves a centre by 0.1 eV, or by 0.3 for an early metal's d and 0.7 for a metal's p."}, "notes": ["Our DFT code projects the states on free atoms' orbitals, made orthogonal by Löwdin's method, and our own script averages over energy, so counts and shares are approximate.", "A shell's centre is the mean energy of the middle 80% of its filled states, over all its element's atoms, and its marks are the means around their 10% and 90% points. Its count includes its share of the bonds, so a formally empty shell has one too.", "Energies are from the valence-band top, and states are counted down to −12 eV, or −17 for Ba 5p, U 6d and S 3p. A shell may have gaps between its marks, so its centre is a mean and needn't be a level. Weight in a distant band can pull a mark far out, and the centre too.", "In reality the 5f states of U are much changed by spin–orbit coupling and by correlation, which are left out, so their figures are only a rough guide.", "The shares of the highest filled and the lowest empty state are means over any states that are degenerate with them. Those within 0.3 eV can differ, since a flatter band nearby can outweigh that state.", "The rest of the states lies in shells that aren't named, such as most elements' outer s, or in no orbital, as between the atoms. Most metals' empty p shells aren't projected on, so their neighbours' counts and shares take in part of that weight.", "The empty d shell of Ba is projected on for the shares, and not for the counts.", "The d shells of Ba and U are wide enough to take in part of the neighbours' states, so their weight in the filled states can be too high.", "These states are calculated without spin–orbit coupling, which would split Ba 5p.", "The remaining notes are on the crystal's structure and ground state.", "A partly filled 5f shell has several states in r²SCAN, and a calculation can end in one that is up to 0.1 eV per atom above the lowest, with another gap and another ranking of the magnetic orders.", "The ground state's moments on uranium are the spins alone, without the orbital moments that spin–orbit coupling brings. The real moments on uranium, and their order, may be quite different, or they may vanish.", "r²SCAN puts the filled 5f levels of uranium too high and the empty ones too low, so the real gap may be much wider than r²SCAN's.", "r²SCAN+rVV10 can choose the wrong magnetic order, or give one to a crystal that really has none."], "values": {"filled_shells": {"Ba 5p": {"electrons_per_atom": 6.0, "centre_eV": -13.16, "lower_mark_eV": -13.4, "upper_mark_eV": -12.5}, "Mn 3d": {"electrons_per_atom": 5.3, "centre_eV": -2.7, "lower_mark_eV": -4.1, "upper_mark_eV": -0.5}, "U 6d": {"electrons_per_atom": 2.9, "centre_eV": null, "lower_mark_eV": null, "upper_mark_eV": -2.1}, "U 5f": {"electrons_per_atom": 2.9, "centre_eV": -1.07, "lower_mark_eV": -2.7, "upper_mark_eV": -0.1}, "S 3p": {"electrons_per_atom": 4.7, "centre_eV": -2.42, "lower_mark_eV": -4.0, "upper_mark_eV": -0.9}}, "shares_within_0.3_eV_of_the_valence_band_top_percent": {"U 5f": 62, "S 3p": 17, "Mn 3d": 15, "U 6d": 2, "the rest": 4}, "shares_within_0.3_eV_of_the_conduction_band_bottom_percent": {"U 5f": 77, "S 3p": 10, "U 6d": 6, "Ba 5d": 2, "the rest": 6}, "shares_of_the_highest_filled_state_percent": {"S 3p": 41, "Mn 3d": 28, "U 5f": 19, "U 6d": 4, "Ba 5d": 1, "the rest": 6}, "shares_of_the_lowest_empty_state_percent": {"U 5f": 79, "U 6d": 6, "S 3p": 5, "Ba 5d": 3, "the rest": 7}}, "structure": {"cell": {"a": 7.142, "c": 8.816}, "sites": [["Ba", "1a", 0, 0, 0], ["Ba", "2d", "1/3", "2/3", 0.3438], ["Mn", "1b", 0, 0, 0.5], ["U", "2d", "1/3", "2/3", 0.8188], ["S", "3e", 0.5, 0, 0], ["S", "6i", 0.1621, 0.8379, 0.6618]], "relaxed_in": "r²SCAN+rVV10", "starting_structure": "a calculated one from the Alexandria database"}, "ground_state": {"method": "r²SCAN+rVV10", "program": "our DFT code", "energy_above_hull_meV_per_atom": 0, "magnetic_order": "antiferromagnetic"}, "notes_on_the_results": {"notes": ["Part of U 6d lies far down, among the s bands, which pull its lower mark down to −12.5 eV, and can pull its centre too, which comes out at −5.07 eV, so neither is given as a value.", "The highest energy at which Ba 5p holds most of the states is −12.89 eV, with no empty range between that and the next filled states."]}, "run_times": {"this_property": ["Our DFT code, r²SCAN+rVV10 single point with density of states, 2 runs (30 atoms, 75 k-points, 324-point k-mesh for the density of states, spin-polarised): 2.7 to 2.9 min each on 16 vCPUs (Intel Xeon).", "Of these, the runs added for the analysis of the shells (methods run: r²SCAN+rVV10) used 47 vCPU-minutes.", "Of these, the runs added for the analysis of the band edges (methods run: r²SCAN+rVV10) used 43 vCPU-minutes.", "A calculation may also rest on runs that weren't added for it."]}}